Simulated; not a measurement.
{"formula": "In(SeO4)F", "space_group": "C2/m", "property": "electric field gradients and quadrupole couplings", "method": {"name": "r²SCAN", "program": "dft", "known_error": "In our tests on 74 crystals, 83 quadrupole couplings of various elements lay typically 10% from the measured ones, and within 25% four times in five, though small ones can be far off."}, "notes": ["The gradients are for atoms at rest. Vzz is the tensor's principal value of largest size. A coupling is the size of eQVzz/h, for the isotope's tabulated quadrupole moment Q (Stone, IAEA, INDC(NDS)-0833, 2021). A site's number counts its element's sites in the structure's order.", "Spin–orbit coupling is left out, which can move the gradients at and beside In. In our tests it moved some heavy elements' by next to nothing, and Bi's in Bi₂Se₃ by over half.", "The remaining notes are on the crystal's structure and ground state.", "The gap in r²SCAN is typically 20 to 30% too narrow, by our tests."], "caution": "Some of these results are doubtful; see the notes after them.", "values": {"sites": {"In": {"Vzz_1e21_V_per_m2": 2.22, "asymmetry": 0.53, "Vzz_axis": "at 29° to its shortest bond (to F)", "isotope": "115In", "quadrupole_coupling_size_MHz": 41.5, "highest_NQR_line_MHz": 6.75}, "Se": {"Vzz_1e21_V_per_m2": -2.79, "asymmetry": 0.64}, "O1": {"Vzz_1e21_V_per_m2": 18.8, "asymmetry": 0.02, "isotope": "17O", "quadrupole_coupling_size_MHz": 11.7, "highest_NQR_line_MHz": 3.5}, "O2": {"Vzz_1e21_V_per_m2": 17.6, "asymmetry": 0.21, "isotope": "17O", "quadrupole_coupling_size_MHz": 10.9, "highest_NQR_line_MHz": 3.25}, "O3": {"Vzz_1e21_V_per_m2": 18.5, "asymmetry": 0.14, "isotope": "17O", "quadrupole_coupling_size_MHz": 11.5, "highest_NQR_line_MHz": 3.42}, "F": {"Vzz_1e21_V_per_m2": 8.28, "asymmetry": 0.84}}}, "structure": {"cell": {"a": 8.414, "b": 6.833, "c": 8.265, "beta": 117.86}, "sites": [["In", "4i", 0.0435, 0, 0.2182], ["Se", "4i", 0.3393, 0, 0.6801], ["O", "4i", 0.1443, 0, 0.6779], ["O", "4i", 0.2962, 0, 0.463], ["O", "8j", 0.0366, 0.3115, 0.2135], ["F", "4i", 0.169, 0, 0.0505]], "relaxed_in": "r²SCAN", "starting_structure": "a calculated one from the Alexandria database"}, "ground_state": {"method": "r²SCAN", "program": "dft", "energy_above_hull_meV_per_atom": 32, "magnetic_order": "none"}, "notes_on_the_results": {"notes": ["By Löwdin's projections, In's p orbital along the axis of Vzz holds 0.33 electrons, and the two across it 0.35 each on average. These counts move charge from anions to cations, so they compare only between sites with like neighbours, and to about 0.03 electron. In our tests an imbalance of under 0.2 electron followed the gradient poorly.", "Where the asymmetry is near 1, Vzz's sign and axis say little."]}, "run_times": {"this_property": ["r²SCAN single point with electric field gradients (14 atoms, 180 k-points): 21 s on 4 vCPUs (AMD EPYC).", "r²SCAN single point (14 atoms, 180 k-points): 26 s on 4 vCPUs (AMD EPYC).", "Together these used 3.1 vCPU-minutes."]}}